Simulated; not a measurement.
{"formula": "Sr2SnS3", "space_group": "Immm", "property": "Seebeck coefficient against doping and temperature", "of": {"carriers": "electrons"}, "method": {"name": "Boltzmann equation at a constant relaxation time, on HSE06's bands with spin–orbit coupling, as our own script fitted them to its levels and r²SCAN's", "program": "The DFT code and BoltzTraP2 26.3.1", "known_error": "In our only tests with gaps over 1 eV in r²SCAN, on three oxides and TiCoSb, whose gaps reach 2.2 eV, it fell short of all 14 measured coefficients, typically by a third."}, "notes": ["BoltzTraP2 interpolated the bands from 698 k-points that symmetry leaves distinct, and misses further points near the edges by about 1 meV.", "Each mass is that of one parabolic band with as many electrons and the same conductivity or Seebeck coefficient.", "While one sign of carrier conducts, the coefficient depends on how the relaxation time changes with energy, and not on its length. The second set of values has scattering in proportion to the density of states, which in doped crystals missed measurements by more, nearly always falling short, and sometimes had the wrong sign.", "Doping only moves the Fermi level in the static crystal's bands, which is crude at 10²¹ per cm³. Phonon drag and polarons are left out, and whether the crystal can be so doped or so heated isn't calculated.", "The remaining notes are on the crystal's structure and ground state.", "The gap in r²SCAN+rVV10 is typically 20 to 30% too narrow, by our tests."], "caution": "Some of these results are doubtful; see the notes after them.", "structure": {"cell": {"a": 4.213, "b": 5.943, "c": 12.659}, "sites": [["Sr", "4i", 0, 0, 0.3344], ["Sn", "2a", 0, 0, 0], ["S", "2d", 0.5, 0, 0.5], ["S", "4j", 0.5, 0, 0.1649]], "relaxed_in": "r²SCAN+rVV10", "starting_structure": "a calculated one from the Alexandria database"}, "values": {"net_doping_per_cm3": [1e+18, 1e+19, 1e+20, 1e+21], "seebeck_coefficient_microvolt_per_K": {"300 K": [-521, -326, -147, -44], "600 K": [-620, -422, -232, -71], "900 K": [-669, -471, -276, -92]}, "seebeck_coefficient_with_scattering_by_density_of_states_microvolt_per_K": {"300 K": [-459, -266, -103, -59], "600 K": [-560, -363, -178, -76], "900 K": [-623, -426, -236, -87]}, "seebeck_coefficient_by_axis_microvolt_per_K": {"a": {"300 K": [-502, -306, -128, 6], "600 K": [-582, -384, -191, -46], "900 K": [-640, -442, -250, -140]}, "b": {"300 K": [-523, -327, -148, -45], "600 K": [-622, -424, -233, -71], "900 K": [-670, -472, -277, -91]}, "c": {"300 K": [-442, -246, -83, 3], "600 K": [-552, -356, -177, -52], "900 K": [-635, -438, -254, -170]}}, "conductivity_over_relaxation_time_1e18_per_ohm_m_s": {"300 K": [0.12, 1.2, 12, 99], "600 K": [0.11, 1.1, 11, 95], "900 K": [0.11, 1.1, 10, 91]}, "conductivity_over_relaxation_time_by_axis_1e18_per_ohm_m_s": {"a": {"300 K": [0.016, 0.16, 1.4, 4.8], "600 K": [0.012, 0.12, 1.1, 4.8], "900 K": [0.0091, 0.091, 0.85, 5.5]}, "b": {"300 K": [0.35, 3.5, 34, 290], "600 K": [0.33, 3.3, 32, 280], "900 K": [0.31, 3.1, 30, 270]}, "c": {"300 K": [0.0046, 0.043, 0.24, 0.9], "600 K": [0.0023, 0.023, 0.18, 0.87], "900 K": [0.0017, 0.017, 0.15, 1.0]}}, "fermi_level_above_the_conduction_band_bottom_eV": {"300 K": [-0.09, -0.03, 0.05, 0.24], "600 K": [-0.24, -0.12, 0.01, 0.24], "900 K": [-0.41, -0.23, -0.04, 0.23]}, "conductivity_mass_in_electron_masses": {"300 K": [0.23, 0.23, 0.24, 0.28], "600 K": [0.25, 0.25, 0.25, 0.3], "900 K": [0.27, 0.27, 0.27, 0.31]}, "seebeck_mass_in_electron_masses": {"300 K": [1.2, 1.2, 1.3, 1.5], "600 K": [1.3, 1.3, 1.4, 1.2], "900 K": [1.3, 1.3, 1.3, 1.1]}, "highest_power_factor_over_relaxation_time_1e10_W_per_m_K2_s": {"300 K": 28, "600 K": 74, "900 K": 110}, "doping_at_that_power_factor_per_cm3": {"300 K": 6e+20, "600 K": 3e+20, "900 K": 4e+20}, "seebeck_coefficient_at_that_power_factor_microvolt_per_K": {"300 K": -68, "600 K": -143, "900 K": -168}, "with_a_coefficient_of_at_least_100_microvolt_per_K": {"highest_power_factor_over_relaxation_time_1e10_W_per_m_K2_s": {"300 K": 26}, "doping_at_that_power_factor_per_cm3": {"300 K": 1e+20}, "seebeck_coefficient_at_that_power_factor_microvolt_per_K": {"300 K": -125}}, "gap_of_these_bands_eV": 2.03}, "ground_state": {"method": "r²SCAN+rVV10", "program": "dft", "energy_above_hull_meV_per_atom": 53, "magnetic_order": "none"}, "notes_on_the_results": {"notes": ["The bands are r²SCAN's, corrected by a fit to HSE06's own levels at 61 k-points. Near the edges the fit misses a point that is left out of it by about 3 meV, on average.", "The bands have a gap of 2.03 eV, against a gap of 1.68 eV in r²SCAN with spin–orbit coupling.", "Within 0.3 eV of their bottom, the conduction bands have minima at the zone-boundary point k = (0.5, 0.5, 0) (2 valleys) and at the zone-boundary point k = (0, 0.5, 0.5) (2 valleys, 0.10 eV higher). Here k is in the reciprocal axes of the conventional cell. Valleys with a barrier of under 15 meV between them count as one.", "The values without an axis are for grains of all orientations side by side. It can conduct under 5% as well along a and along c as it does at best, so the coefficient there is of little use.", "The highest power factor is sought among the dopings of 10¹⁷ to 10²¹ per cm³ that give the coefficient the carriers' own sign, and leave the Fermi level within 0.5 eV of the gap. At 300 K its coefficient is under 100 μV/K in size, so the carriers' own conduction of heat would leave a poor thermoelectric.", "The remaining notes are on the crystal's structure and ground state.", "Another structure of this formula, one from Alexandria in space group C2/c, lies 10 meV per atom below the crystal."]}, "run_times": {"this_property": ["r²SCAN single point, 2 runs (6 atoms): 5 s (64 k-points) and 6 s (243 k-points) on 4 vCPUs (AMD EPYC).", "r²SCAN single point with band energies, 2 runs (6 atoms, 64 k-points): 6 s (bands at 30 k-points) and 9 s (bands at 80 k-points) on 4 vCPUs (AMD EPYC).", "r²SCAN+SOC single point with band energies, 6 runs (6 atoms, 64 k-points): from 9 s (bands at 50 k-points) to 34 s (bands at 159 k-points) on 16 vCPUs, summing to 2.1 min.", "r²SCAN+SOC single point with band energies, 4 runs (6 atoms, 64 k-points): from 12 s (bands at 9 k-points) to 19 s (bands at 8 k-points) on 4 vCPUs (Intel Xeon), summing to 62 s.", "Gaussian-process model of a hybrid's correction to the bands, 3 runs: 2 to 3 s each on 4 vCPUs (Intel Xeon), summing to 7 s.", "HSE06+SOC single point with band energies, 2 runs (6 atoms, 48 k-points, light settings): 34 s (bands at 20 k-points) and 1.7 min (bands at 26 k-points) on 16 vCPUs.", "BoltzTraP2, band interpolation and Boltzmann transport (6 atoms, 4 bands, 698 irreducible k-points): 27 s on 4 vCPUs (Intel Xeon).", "BoltzTraP2, band interpolation and search for valleys (6 atoms, 4 bands, 698 irreducible k-points): 20 s on 4 vCPUs (Intel Xeon).", "Together these used 80 vCPU-minutes."]}}